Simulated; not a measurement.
{"step": "cyclo[C(O)CCHCHCHCCH2CH2]* → CCHCHCHCCH2CH2CO*", "face": "Rh(211)", "about": "Part of a network of reactions for the thermal atomic layer deposition of Rh on itself. The slab was cut from the crystal at rev-vdW-DF2's lattice (a = 3.811 Å), and is 8.4 Å thick, with its lowest 50% of atoms held. It has (111) terraces three atoms wide, between (100) steps. In rev-vdW-DF2's tests of this slab with Cl, CO and an adatom, a finer k-mesh than the energies' moved an energy of adsorption by up to 0.02 eV (1.3%), a wider cell (where the site was the same) by 0.006 eV (0.4%), and more held layers by 0.03 eV (1.7%), where the percentages are of those energies' mean size. The clean slab has no moment in rev-vdW-DF2, but r²SCAN+rVV10 has a magnetic state that is 2 meV an atom lower, which isn't used.", "method": "Plane-wave PAW DFT in our DFT code. rev-vdW-DF2 made the structures and vibrations, from starts that learned potentials proposed, and r²SCAN+rVV10, optB88-vdW and RPBE are single points on those structures. optB88-vdW is close kin to rev-vdW-DF2, so their agreement shows little, and RPBE has no dispersion, so it binds large fragments too weakly. A star marks what is adsorbed. Each fragment is alone in its cell on a clean face, where a film that grows is crowded and rough. Energies are electronic, with no zero-point energy unless they say so. The slab is Rh72, with its lowest 36 atoms held, in a cell of 1.07 nm² by 25 Å, with a dipole correction. Its k-mesh is 2×2 shifted for structures and 3×3 for energies, which are extrapolated from a Gaussian smearing of 0.2 eV. Each energy had a search for lower electronic states. rev-vdW-DF2's also tested for a magnet, and the other methods have spin only where it found one. Wavenumbers are with the slab held still, so by the reduced mass the stretch of a bond to one of its atoms is too low, by up to about half where that atom is much the lighter. Reactants and products are each at their lowest found, and apart, from runs that aren't among those timed here. Atoms count as bonded within 1.22 times the sum of their covalent radii plus 0.1 Å, and hollows of different stacking aren't told apart.", "search": "The learned potential PET-MAD began 18 scans and 40 guesses with the bonds half made, and refined the lowest, which it also tried at 24 other places. Another learned potential climbed from 32 copies of the lowest tops. DFT tried 1 of the lowest paths, and a lower one may exist. Moves between sites and conformers are taken to be faster than the step. One calculator jumped between all these structures, which is the likely cause of any warning on its trajectory's energy.", "known_errors": ["Against 15 barriers of small molecules on Ru, Rh, Ir and NiAl, derived from measurements (three are those of functionals that match molecular beams, one of them RPBE), the mean absolute error was 0.41 eV (46% of the mean size) in rev-vdW-DF2, 0.50 (55%) in r²SCAN+rVV10, 0.35 (39%) in optB88-vdW and 0.16 (18%) in RPBE. On average rev-vdW-DF2 put the 7 from the gas 0.56 eV (77%) too low, the 5 splittings on the surface 0.29 eV (31%) too low and the 3 recombinations 0.28 eV (22%) too high. In rev-vdW-DF2, 29 differences between them of over 0.2 eV (0.87 on average) were 58% off, and 86% had the right sign. So rev-vdW-DF2 missed our pass mark (0.2 eV and 25%, with differences under 50% off and 85% right in sign). RPBE met it. Trends between faces are barely tested. No measured case had a halogen, a precursor or a large ligand, or was on Mo or a silicide.", "A random 162 steps were searched again on PET-MAD alone, about three times as hard and from another seed. In rev-vdW-DF2 its top was over 0.1 eV lower (about 14% of a typical barrier) in 24, and that much higher in 11. Only 10 of the lower ones were converged saddles that lead to the products, and those were at most 0.5 eV lower.", "As a test of the program alone, VASP made r²SCAN+rVV10 single points on the same structures for 1099 steps of smaller fragments without spin. Its barriers differed from our DFT code's by a mean 0.004 eV (0.6% of their mean size), and by at most 0.03."], "outcome": "The top is a saddle that was converged on DFT's forces, with a negative curvature along its mode. DFT relaxations from its two sides gave the structures before and after it. Those could stop at 0.05 eV/Å, so either may be a shelf and no true minimum.", "top_above_the_reactants_eV": {"rev-vdW-DF2": 0.97, "r²SCAN+rVV10": 0.92, "optB88-vdW": 1.03, "RPBE": 1.12, "range": "0.20 eV, 20% of their mean size (0.11 eV without RPBE)"}, "reaction_energy_eV": {"rev-vdW-DF2": -0.37, "r²SCAN+rVV10": -0.42, "optB88-vdW": -0.33, "RPBE": -0.66, "range": "0.33 eV, 74% of their mean size (0.09 eV without RPBE)", "signs": "agree"}, "rates": {"about": "By transition-state theory, at kT/h over the highest in free energy of the top and the two sides, with no tunnelling, diffusion or count of equivalent paths. Where two fragments meet, a constant is per site, and is to be multiplied by both coverages. The adsorbate's atoms vibrate harmonically on a rigid slab, with imaginary modes and those under 50 cm⁻¹ raised to that, which understates the entropy of what is loosely bound.", "°C": [200, 300, 400], "forward": {"rev-vdW-DF2_zero_point_change_to_the_top_eV": -0.07, "rev-vdW-DF2_prefactor_over_the_top_at_300_°C_per_s": "5.6e+12", "log10_rate_constant_per_s": {"rev-vdW-DF2": [3.2, 4.9, 6.1], "r²SCAN+rVV10": [3.7, 5.3, 6.5], "optB88-vdW": [2.5, 4.3, 5.6], "RPBE": [1.6, 3.6, 5.0], "range": [2.1, 1.7, 1.5], "range_without_RPBE": [1.2, 1.0, 0.9]}}, "backward": {"rev-vdW-DF2_zero_point_change_to_the_top_eV": -0.01, "rev-vdW-DF2_prefactor_over_the_top_at_300_°C_per_s": "7.6e+11", "log10_rate_constant_per_s": {"rev-vdW-DF2": [-2.2, 0.2, 2.0], "r²SCAN+rVV10": [-2.2, 0.2, 2.0], "optB88-vdW": [-2.4, 0.0, 1.8], "RPBE": [-6.9, -3.7, -1.4], "range": [4.7, 3.9, 3.4], "range_without_RPBE": [0.2, 0.2, 0.2]}}}, "in_rev-vdW-DF2": {"apart": {"cyclo[C(O)CCHCHCHCCH2CH2]*": "O to 2 Rh; C to 2 Rh (×2); C to 1 Rh (×3)", "CCHCHCHCCH2CH2CO*": "C to 4 Rh; C to 1 Rh (×4); C to 2 Rh; O to 1 Rh"}, "along_the_path": {"before": {"eV_against_the_top_on_the_structures_mesh": -0.87, "parting_C2–C3_Å": 1.48, "bonded": "O to 2 Rh; C to 1 Rh (×4); C to 2 Rh (×2)"}, "top": {"eV_against_the_top_on_the_structures_mesh": 0.0, "parting_C2–C3_Å": 2.04, "bonded": "O to 2 Rh; C to 1 Rh (×4); C to 3 Rh; C to 2 Rh"}, "after": {"eV_against_the_top_on_the_structures_mesh": -0.57, "parting_C2–C3_Å": 2.89, "bonded": "O to 2 Rh; C to 2 Rh (×2); C to 3 Rh; C to 1 Rh (×3)"}}, "at_the_top": {"bonds_to_the_slab_Å": {"O1–Rh(s)": [2.11, 2.13], "C2–Rh(s)": [2.09], "C3–Rh(s)": [1.98, 2.0, 2.23], "C4–Rh(s)": [2.16], "C6–Rh(s)": [2.31], "C8–Rh(s)": [2.17], "C10–Rh(s)": [2.02, 2.06]}, "own_bonds_Å": {"O1–C2": 1.34, "C3–C4": 1.44, "C4–C6": 1.47, "C6–C8": 1.43, "C8–C10": 1.47, "C10–C11": 1.51, "C2–C14": 1.53, "C11–C14": 1.52}, "bader_charge_e": -0.92, "bader_charges_e": {"O1": -1.02, "C2": 0.51, "C3": -0.31, "C4": -0.07, "C6": -0.07, "C8": -0.09, "C10": -0.19, "C11": 0.04, "C14": 0.05}, "work_function_eV": {"clean": 5.15, "with_it": 4.27}, "d_band_centre_of_the_bonded_atoms_when_clean_eV": -1.73, "largest_move_of_a_slab_atom_Å": 0.36, "wavenumbers_cm-1": "549i 144 159 197 225 250 278 299 308 338 390 430 449 491 512 540 564 637 746 774 780 784 865 877 900 935 989 1027 1067 1090 1107 1137 1160 1185 1259 1278 1285 1330 1361 1389 1398 2708 2905 2919 2954 2988 3022 3059", "structure_Å": "O1 0.00 0.00 1.25; C2 0.37 1.23 0.89; C3 2.33 1.06 0.35; C4 3.41 0.93 1.30; H5 3.62 -0.03 1.78; C6 4.00 2.13 1.90; H7 4.80 1.96 2.63; C8 3.39 3.43 1.90; H9 3.73 4.13 2.67; C10 2.11 3.71 1.24; C11 0.80 3.56 1.97; H12 -0.02 4.10 1.44; H13 0.87 4.05 2.96; C14 0.40 2.11 2.15; H15 -0.62 2.05 2.58; H16 1.07 1.61 2.87; Rh(s) 0.43 -1.68 0.04; Rh(s) -1.78 0.01 0.08; Rh(s) -0.25 1.81 -1.02; Rh(s) 1.84 0.10 -1.33; Rh(s) 2.18 2.79 -0.61; Rh(s) 4.31 0.93 -0.66; Rh(s) 4.67 3.47 0.14; Rh(s) 2.48 5.28 0.03"}}, "run_times": ["a search for a fragment's poses with the learned potential PET-MAD (88 atoms): 864 s on 16 vCPUs (AMD EPYC).", "a search for a step's saddles with the learned potential PET-MAD (88 atoms): 1,363 s on 16 vCPUs (AMD EPYC).", "rev-vdW-DF2 search for a saddle and its ends in our DFT code, with the learned potential PET-MAD choosing the steps (88 atoms): 703 s on 16 vCPUs (Intel Xeon).", "rev-vdW-DF2 relaxation of a slab in our DFT code (72 atoms): 34 s on 16 vCPUs (AMD EPYC).", "rev-vdW-DF2 single point on a slab in our DFT code, with a search for lower electronic states, 3 runs (72 to 88 atoms): 25 to 551 s each on 16 vCPUs (AMD EPYC, Intel Xeon).", "r²SCAN+rVV10 single point on a slab in our DFT code, with a search for lower electronic states, 2 runs (72 to 88 atoms): 122 to 343 s each on 16 vCPUs (AMD EPYC, Intel Xeon).", "optB88-vdW single point on a slab in our DFT code, with a search for lower electronic states, 2 runs (72 to 88 atoms): 38 to 151 s each on 16 vCPUs (AMD EPYC, Intel Xeon).", "RPBE single point on a slab in our DFT code, with a search for lower electronic states, 2 runs (72 to 88 atoms): 29 to 51 s each on 16 vCPUs (AMD EPYC).", "searches for saddles and their ends with a learned potential, and not DFT (88 atoms): 23 s on one shared H100.", "rev-vdW-DF2 force constants of an adsorbate by finite differences in our DFT code, 3 runs (88 atoms): 608 to 1,856 s each on 16 vCPUs (AMD EPYC, Intel Xeon)."]}